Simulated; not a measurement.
{"material": "amorphous SiO₂/largely crystalline HfO₂ with an oxide layer of 75% Bi and 25% La", "family": "dipole layers between amorphous silica and largely crystalline hafnia", "design": {"dopant": "La", "codopant": "Bi", "share": 75}, "added_cations_1e14_per_cm2": {"Bi": 5.44, "La": 1.81}, "method": "Learned potentials made this structure. NEP89 quenched the two films, and PET-MAD relaxed them, and then, with every mass set to 25 u, melted the middle of the stack at 5000 K, held it at 3200 K for 4.5 ps, cooled it to 1400 K in 9 ps and then to 100 K, and relaxed it. r²SCAN at 500 eV (PAW, Γ point, dipole correction) then relaxed it for up to 12 steps, towards 0.12 eV/Å. Atoms tagged 0 stayed where the potentials put them, and those tagged 2 moved as one body. The undoped stacks' and crystalline oxides' values were calculated beforehand in the DFT code, with the same PAW files. A threshold shift is the vacuum step of a blank, which is the same stack with a layer of HfO₂, less this stack's.", "check_against_measurements": "This method missed its check: for six elements, differences between mean shifts were 0.32 V off, where 0.25 was allowed and predicting no change gives 0.44. That supports a large change's direction, and not its size. The other quantities are unchecked. No measured shift was compared for Bi.", "limits": "There is no silicon channel, gate metal or fixed charge, and the layer was put at the interface by hand. The potentials have no explicit long-range electrostatics. PET-MAD's energies favour large dipoles more than r²SCAN's do, so it probably exaggerates differences between layers. The slab's free faces can set its gap. The melt's height is fixed by an assumed volume for each oxide, which the added thickness mostly repeats.", "note": "This is one small glass. Its step scatters from glass to glass by 0.6 to 1.2 V, depending on the layer, so only the mean of many is a prediction. A state's shares are as the DFT code divides it among the atoms, and another division would give other shares.", "zero_of_the_shifts": "The blank only adds HfO₂ to HfO₂, which should shift nothing, yet its vacuum step lies 0.26 ± 0.05 V from that of the stack with no layer, for an unknown cause. So the zero of these shifts is unsure by about that much, and those from the blank were mostly more negative than the measured ones.", "threshold_shift_of_all_cells_V": {"mean": -0.705, "standard_error": 0.06, "cells": 126, "mean_from_the_stack_with_no_layer": -0.448}, "r2SCAN": {"vacuum_step_hafnia_less_silica_eV": -1.144, "slab_gap_eV": 3.211, "highest_filled_state_shares": {"Si": 0.0, "O": 0.95, "Hf": 0.04, "Bi": 0.0, "La": 0.01}, "lowest_empty_state_shares": {"Si": 0.02, "O": 0.45, "Hf": 0.04, "Bi": 0.47, "La": 0.03}, "threshold_shift_V": -0.769, "largest_force_left_eV_per_angstrom": 0.693, "dopants": {"Bi": {"effective_coordination_number": 3.39, "oxygen_bond_angstrom": 2.189, "share_of_its_oxygens_on_Si": 0.56, "share_of_its_oxygens_on_Hf": 0.56}, "La": {"effective_coordination_number": 4.79, "oxygen_bond_angstrom": 2.424, "share_of_its_oxygens_on_Si": 0.0, "share_of_its_oxygens_on_Hf": 0.89}}, "Si_O_Si_bridges": 42, "oxygens_on_one_Si": 13, "O_O_bonds": 0}, "structure_from_the_learned_potentials": {"cell_angstrom": [10.5, 10.5, 30.0], "elements": "Si Si O O O O Si Si O Si Si Si O O Si O O O O O Si Si Si O Si Si O O Si Si O Si O O O O O Si Si O O O O O O O O O O O Si O Si O O O Si O O O Si O O O O O O O O Si Si O O O O O O O O Hf Hf O Hf Hf O O Hf O O Hf Hf O O O Hf O O O O O O O Hf O O Hf Hf Hf Hf O O Hf Hf O O O Hf Hf O O O O O O Hf O O Hf Hf O O O O Hf O O Hf O O O Hf O Hf O O O Bi Bi O La O Bi Bi O Bi O O O O O La Bi O O", "tags": "01010001011101111101010101100000111011110001101110110101101000011001101012222211222222211221121212121111111222211221222111212212121221111122111111111111111111111111", "positions_angstrom": [[0.085, 1.847, 6.479], [1.059, 8.169, 9.519], [5.733, 1.923, 9.141], [0.842, 2.639, 12.54], [9.48, 2.924, 5.847], [9.494, 8.159, 6.418], [8.336, 3.964, 6.474], [2.397, 8.946, 12.202], [6.788, 7.422, 6.189], [3.988, 4.079, 11.47], [6.961, 1.954, 10.139], [3.352, 10.271, 17.503], [6.843, 3.628, 5.9], [3.492, 7.732, 12.166], [4.796, 7.181, 11.371], [6.761, 8.962, 15.843], [4.712, 5.55, 11.284], [1.344, 8.569, 13.392], [8.656, 5.58, 6.37], [6.101, 7.706, 12.212], [0.212, 9.227, 6.77], [9.96, 2.858, 11.787], [4.4, 2.756, 8.746], [7.275, 2.028, 13.711], [8.275, 7.118, 6.85], [8.7, 7.204, 9.989], [1.568, 9.002, 10.804], [4.267, 8.167, 5.407], [3.259, 9.254, 6.158], [3.869, 7.798, 8.526], [1.657, 8.867, 6.046], [5.261, 3.991, 6.161], [10.446, 8.456, 15.642], [8.061, 5.924, 10.782], [1.213, 4.244, 14.691], [4.216, 2.88, 5.536], [10.028, 6.061, 16.452], [7.785, 0.949, 12.611], [7.754, 4.611, 11.667], [3.635, 3.486, 9.982], [1.594, 2.156, 5.93], [10.28, 0.24, 6.283], [2.362, 7.375, 8.954], [4.786, 7.842, 9.879], [3.019, 10.388, 12.581], [8.092, 7.309, 8.471], [8.317, 1.521, 9.384], [7.216, 3.476, 10.654], [4.756, 2.852, 12.174], [3.715, 9.208, 7.728], [6.936, 3.593, 14.177], [8.288, 8.436, 10.99], [5.203, 6.975, 6.086], [9.144, 4.124, 12.394], [8.313, 3.641, 8.055], [7.514, 9.907, 13.13], [7.582, 8.348, 12.465], [0.012, 2.103, 8.08], [10.331, 7.154, 9.907], [4.516, 6.73, 7.526], [3.172, 1.799, 6.206], [5.078, 5.465, 5.461], [3.427, 1.845, 7.818], [2.703, 4.411, 12.453], [10.095, 3.31, 10.236], [3.462, 0.288, 5.65], [4.916, 3.97, 7.773], [1.966, 6.592, 15.678], [6.696, 0.956, 11.386], [9.313, 2.744, 8.948], [1.907, 3.411, 13.476], [0.502, 9.185, 8.388], [7.656, 8.482, 18.641], [4.341, 4.331, 22.78], [1.864, 2.575, 24.538], [4.674, 6.08, 24.592], [9.923, 2.573, 24.592], [1.865, 6.078, 24.538], [3.99, 0.651, 16.293], [8.586, 9.298, 15.191], [3.231, 9.577, 23.065], [7.113, 9.579, 24.536], [5.818, 7.826, 24.166], [0.567, 4.323, 24.167], [4.341, 0.828, 22.781], [1.813, 7.828, 22.579], [0.566, 7.824, 24.166], [3.711, 4.374, 17.092], [5.584, 9.149, 20.761], [0.569, 0.824, 24.168], [8.482, 9.576, 23.064], [3.389, 2.196, 20.945], [3.274, 6.362, 20.943], [9.593, 0.825, 22.78], [1.084, 7.599, 17.278], [7.064, 7.824, 22.579], [2.313, 7.549, 18.91], [1.864, 9.576, 24.538], [8.356, 9.406, 20.976], [7.115, 6.079, 24.539], [8.531, 2.995, 20.922], [8.931, 10.364, 16.972], [8.435, 4.828, 16.837], [8.629, 4.55, 18.907], [4.496, 9.349, 18.28], [6.16, 7.846, 17.323], [7.192, 4.312, 20.379], [3.23, 6.08, 23.065], [5.816, 0.826, 24.167], [4.673, 9.576, 24.592], [7.111, 2.576, 24.536], [7.122, 7.855, 20.474], [4.084, 8.037, 19.937], [9.924, 6.074, 24.59], [1.813, 4.327, 22.582], [4.349, 7.263, 16.726], [8.48, 2.574, 23.066], [8.481, 6.075, 23.064], [4.671, 2.58, 24.593], [2.917, 9.444, 20.902], [8.032, 6.079, 20.966], [10.316, 8.069, 18.77], [9.591, 4.322, 22.781], [1.014, 2.857, 20.405], [3.231, 2.579, 23.064], [7.063, 0.826, 22.58], [2.771, 0.814, 18.653], [5.816, 4.328, 24.168], [8.726, 1.668, 17.724], [7.061, 4.328, 22.582], [0.343, 6.064, 20.796], [1.814, 0.829, 22.58], [9.592, 7.826, 22.778], [1.13, 7.862, 20.553], [5.662, 6.853, 19.406], [7.561, 0.833, 19.124], [1.61, 0.94, 20.339], [9.842, 3.125, 16.816], [4.342, 7.828, 22.778], [9.923, 9.574, 24.591], [9.246, 9.784, 19.224], [7.27, 2.993, 17.175], [10.257, 4.332, 20.161], [5.544, 3.454, 19.724], [8.138, 4.264, 14.962], [6.714, 4.635, 12.912], [5.156, 2.662, 17.024], [1.396, 3.326, 16.884], [10.3, 1.068, 18.924], [5.634, 0.916, 20.468], [8.452, 7.722, 13.675], [0.184, 6.371, 14.441], [1.118, 10.199, 14.774], [2.791, 2.295, 14.234], [3.94, 5.785, 15.456], [1.098, 4.666, 18.506], [5.521, 3.372, 14.986], [9.164, 1.457, 11.956], [6.957, 6.112, 16.866], [9.643, 0.241, 14.33], [3.203, 4.277, 19.921], [4.458, 1.243, 13.523], [2.072, 9.379, 16.935], [0.396, 9.754, 20.584]]}, "structure_after_r2SCAN": {"cell_angstrom": [10.5, 10.5, 30.0], "elements": "Si Si O O O O Si Si O Si Si Si O O Si O O O O O Si Si Si O Si Si O O Si Si O Si O O O O O Si Si O O O O O O O O O O O Si O Si O O O Si O O O Si O O O O O O O O Si Si O O O O O O O O Hf Hf O Hf Hf O O Hf O O Hf Hf O O O Hf O O O O O O O Hf O O Hf Hf Hf Hf O O Hf Hf O O O Hf Hf O O O O O O Hf O O Hf Hf O O O O Hf O O Hf O O O Hf O Hf O O O Bi Bi O La O Bi Bi O Bi O O O O O La Bi O O", "tags": "01010001011101111101010101100000111011110001101110110101101000011001101012222211222222211221121212121111111222211221222111212212121221111122111111111111111111111111", "positions_angstrom": [[0.085, 1.847, 6.479], [1.071, 8.195, 9.52], [5.733, 1.923, 9.141], [0.777, 2.705, 12.588], [9.48, 2.924, 5.847], [9.494, 8.159, 6.418], [8.336, 3.964, 6.474], [2.35, 8.997, 12.18], [6.788, 7.422, 6.189], [3.922, 4.111, 11.416], [6.962, 1.97, 10.194], [3.204, 10.52, 17.312], [6.843, 3.628, 5.9], [3.414, 7.759, 12.172], [4.708, 7.194, 11.354], [6.52, 8.863, 15.735], [4.62, 5.58, 11.211], [1.166, 8.648, 13.261], [8.656, 5.58, 6.37], [6.011, 7.648, 12.199], [0.212, 9.227, 6.77], [9.942, 2.962, 11.747], [4.4, 2.756, 8.746], [7.27, 2.163, 13.771], [8.275, 7.118, 6.85], [8.673, 7.271, 9.997], [1.628, 9.102, 10.735], [4.267, 8.167, 5.407], [3.259, 9.254, 6.158], [3.869, 7.798, 8.526], [1.657, 8.867, 6.046], [5.261, 3.991, 6.161], [10.21, 8.757, 15.466], [8.04, 5.988, 10.764], [1.235, 4.405, 14.657], [4.216, 2.88, 5.536], [9.923, 6.32, 16.42], [7.932, 0.965, 12.792], [7.723, 4.664, 11.62], [3.585, 3.483, 9.947], [1.594, 2.156, 5.93], [10.28, 0.24, 6.283], [2.362, 7.375, 8.954], [4.751, 7.893, 9.886], [2.931, 10.415, 12.697], [8.092, 7.309, 8.471], [8.307, 1.54, 9.389], [7.202, 3.542, 10.596], [4.714, 2.921, 12.144], [3.715, 9.208, 7.728], [6.901, 3.726, 14.152], [8.177, 8.507, 10.957], [5.203, 6.975, 6.086], [9.133, 4.233, 12.357], [8.313, 3.641, 8.055], [7.184, 9.901, 13.118], [7.433, 8.396, 12.415], [0.012, 2.103, 8.08], [10.314, 7.242, 9.973], [4.516, 6.73, 7.526], [3.172, 1.799, 6.206], [5.078, 5.465, 5.461], [3.427, 1.845, 7.818], [2.632, 4.463, 12.375], [10.116, 3.388, 10.194], [3.462, 0.288, 5.65], [4.916, 3.97, 7.773], [1.781, 6.883, 15.552], [6.767, 1.062, 11.509], [9.313, 2.744, 8.948], [1.872, 3.508, 13.459], [0.502, 9.185, 8.388], [7.413, 8.688, 18.562], [4.08, 4.572, 22.675], [1.603, 2.817, 24.433], [4.412, 6.322, 24.487], [9.662, 2.815, 24.488], [1.603, 6.32, 24.434], [3.995, 0.88, 16.179], [8.26, 9.376, 15.044], [2.969, 9.819, 22.96], [6.852, 9.821, 24.432], [5.557, 8.068, 24.062], [0.305, 4.564, 24.063], [4.079, 1.07, 22.676], [1.552, 8.07, 22.474], [0.304, 8.066, 24.062], [3.392, 4.379, 17.01], [5.329, 9.448, 20.625], [0.308, 1.065, 24.063], [8.22, 9.818, 22.96], [3.129, 2.512, 20.792], [2.91, 6.71, 20.81], [9.332, 1.067, 22.675], [0.861, 7.966, 17.083], [6.802, 8.066, 22.475], [2.072, 7.83, 18.717], [1.603, 9.817, 24.433], [8.098, 9.649, 20.877], [6.854, 6.321, 24.434], [8.209, 3.149, 20.871], [8.626, 10.603, 16.671], [8.404, 4.987, 16.827], [8.635, 4.62, 18.888], [4.247, 9.51, 18.095], [5.95, 7.86, 17.299], [7.062, 4.578, 20.226], [2.968, 6.322, 22.96], [5.554, 1.068, 24.062], [4.411, 9.818, 24.487], [6.85, 2.817, 24.432], [6.845, 8.113, 20.397], [3.811, 8.363, 19.798], [9.662, 6.316, 24.485], [1.552, 4.569, 22.477], [4.179, 7.17, 16.738], [8.219, 2.815, 22.961], [8.219, 6.316, 22.96], [4.409, 2.822, 24.488], [2.677, 9.749, 20.789], [7.787, 6.346, 20.853], [10.096, 8.317, 18.584], [9.33, 4.564, 22.676], [0.423, 2.649, 20.831], [2.969, 2.821, 22.96], [6.802, 1.068, 22.476], [2.586, 1.063, 18.445], [5.554, 4.57, 24.064], [8.606, 1.844, 17.542], [6.799, 4.57, 22.477], [0.113, 6.204, 20.621], [1.552, 1.071, 22.475], [9.33, 8.067, 22.673], [0.896, 7.962, 20.424], [5.358, 7.076, 19.395], [7.46, 1.043, 18.983], [1.396, 1.035, 20.259], [9.784, 3.308, 16.694], [4.08, 8.07, 22.674], [9.662, 9.816, 24.487], [9.021, 9.98, 19.141], [7.188, 3.204, 17.093], [10.115, 4.309, 20.3], [5.421, 3.703, 19.599], [8.05, 4.521, 14.932], [6.672, 4.709, 12.848], [5.07, 2.831, 16.944], [1.345, 3.077, 16.976], [10.225, 1.17, 18.649], [5.552, 1.211, 20.395], [8.358, 7.778, 13.599], [0.032, 6.385, 14.368], [0.84, 10.358, 14.457], [2.766, 2.393, 14.2], [3.62, 5.825, 15.372], [1.086, 4.218, 18.734], [5.453, 3.534, 14.941], [9.136, 1.596, 11.86], [6.857, 6.156, 17.072], [9.156, 0.379, 13.958], [3.212, 4.594, 19.785], [4.459, 1.333, 13.502], [1.932, 9.713, 16.606], [0.148, 9.899, 20.496]]}, "run_times": ["melt and quench of 2 cells with the learned potential PET-MAD, 64 runs (164 atoms): 2,636 to 8,797 s each on 4 vCPUs (AMD EPYC, Intel Xeon).", "r²SCAN relaxation, 127 runs (164 atoms): 116 to 1,249 s each on 16 vCPUs (AMD EPYC, Intel Xeon).", "HSE06 single point, 4 runs (164 atoms): 659 to 1,110 s each on 16 vCPUs (Intel Xeon)."]}